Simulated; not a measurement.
{"material": "amorphous SiO₂/largely crystalline HfO₂ with an oxide layer of 50% Ac and 50% Ce, at 3.6×10¹⁴ cations/cm²", "family": "thinner and thicker dipole layers between amorphous silica and largely crystalline hafnia", "design": {"dopant": "Ce", "codopant": "Ac", "share": 50, "cations": 4}, "added_cations_1e14_per_cm2": {"Ac": 1.81, "Ce": 1.81}, "method": "Learned potentials made this structure. NEP89 quenched the two films, and PET-MAD relaxed them, and then, with every mass set to 25 u, melted the middle of the stack at 5000 K, held it at 3200 K for 4.5 ps, cooled it to 1400 K in 9 ps and then to 100 K, and relaxed it. r²SCAN at 500 eV (PAW, Γ point, dipole correction) then relaxed it for up to 12 steps, towards 0.12 eV/Å. Atoms tagged 0 stayed where the potentials put them, and those tagged 2 moved as one body. The undoped stacks' and crystalline oxides' values were calculated beforehand in the DFT code, with the same PAW files. A threshold shift is the vacuum step of a blank, which is the same stack with a layer of HfO₂, less this stack's. The blank's layer has as many cations as this one. What HSE06 adds to the blank is taken from a blank with eight. No cell was tested for whether bonds still join the silica to the hafnia.", "check_against_measurements": "At this dose the method failed its check. With La, Al and Y, mean shifts from the blank were 0.165 V off, where predicting no shift gives 0.166, though the three came out in the measured order. From the stack with no layer, which wasn't the check's zero, they were 0.05 V off. The measured values were interpolated or scaled from other doses, and the other elements and quantities are unchecked at this one. No measured shift was compared for Ac. No measured shift was compared for Ce.", "limits": "There is no silicon channel, gate metal or fixed charge, and the layer was put at the interface by hand. The potentials have no explicit long-range electrostatics. PET-MAD's energies favour large dipoles more than r²SCAN's do, so it probably exaggerates differences between layers. The slab's free faces can set its gap. The melt's height is fixed by an assumed volume for each oxide, which the added thickness mostly repeats.", "note": "This is one small glass. Its step scatters from glass to glass by 0.6 to 1.2 V, depending on the layer, so only the mean of many is a prediction. A state's shares are as the DFT code divides it among the atoms, and another division would give other shares.", "zero_of_the_shifts": "The blank only adds HfO₂ to HfO₂, which should shift nothing, yet its vacuum step lies 0.21 ± 0.05 V from that of the stack with no layer, for an unknown cause. So the zero of these shifts is unsure by about that much, and those from the blank were mostly more negative than the measured ones.", "threshold_shift_of_all_cells_V": {"mean": -0.385, "standard_error": 0.079, "cells": 124, "mean_from_the_stack_with_no_layer": -0.179}, "r2SCAN": {"vacuum_step_hafnia_less_silica_eV": -0.979, "slab_gap_eV": 1.835, "highest_filled_state_shares": {"O": 0.94, "Si": 0.0, "Hf": 0.06, "Ac": 0.0, "Ce": 0.0}, "lowest_empty_state_shares": {"O": 0.04, "Si": 0.0, "Hf": 0.0, "Ac": 0.0, "Ce": 0.95}, "threshold_shift_V": -0.418, "largest_force_left_eV_per_angstrom": 0.109, "dopants": {"Ac": {"effective_coordination_number": 5.3, "oxygen_bond_angstrom": 2.497, "share_of_its_oxygens_on_Si": 0.55, "share_of_its_oxygens_on_Hf": 0.45}, "Ce": {"effective_coordination_number": 4.23, "oxygen_bond_angstrom": 2.17, "share_of_its_oxygens_on_Si": 0.2, "share_of_its_oxygens_on_Hf": 0.8}}, "Si_O_Si_bridges": 43, "oxygens_on_one_Si": 10, "O_O_bonds": 0}, "structure_from_the_learned_potentials": {"cell_angstrom": [10.5, 10.5, 28.0], "elements": "O Si Si Si O O O Si O O O Si Si O Si O Si Si Si O Si O O Si O O O Si Si O O O O O Si O O Si O O Si O O O O Si O O Si O O O O Si O Si O O O Si Si O O Si O O O O O O O O O O O O O O O Hf O O O Hf O O O Hf O O Hf O Hf O O O O Hf O O O Hf O O Hf O O Hf Hf Hf O O O Hf O Hf O O O O O Hf Hf Hf Hf O O O Hf Hf O O Hf O O O Hf Hf Hf O Hf O O O O O Ac O Ce Ce O O Ac O O", "tags": "00111100000110111001000110100110001110100111110011010100111110001101111012212111111212121221211121122221122121122121221212122111122212221121222111111111111", "positions_angstrom": [[3.377, 3.662, 5.82], [4.443, 4.417, 6.804], [7.26, 6.697, 8.912], [5.263, 1.534, 11.347], [9.284, 7.913, 11.366], [9.922, 3.655, 14.491], [4.053, 10.207, 8.269], [3.452, 9.07, 7.266], [10.32, 10.194, 5.634], [0.429, 7.787, 6.917], [9.6, 4.135, 7.132], [3.966, 7.07, 11.185], [4.094, 9.839, 9.879], [0.727, 4.237, 5.176], [0.574, 4.078, 15.63], [4.299, 1.017, 12.593], [9.551, 8.472, 9.885], [1.226, 7.245, 8.265], [0.24, 4.218, 8.25], [6.268, 4.475, 12.547], [5.361, 7.169, 6.748], [0.87, 9.965, 8.088], [9.397, 2.346, 5.143], [9.93, 9.668, 13.72], [0.635, 1.414, 9.958], [4.699, 8.564, 6.362], [2.79, 0.378, 15.023], [9.644, 3.925, 5.545], [10.428, 0.563, 8.764], [2.792, 7.645, 12.141], [9.409, 10.08, 9.606], [4.219, 6.012, 6.681], [7.773, 5.666, 7.776], [6.551, 6.678, 5.756], [0.915, 2.891, 10.53], [4.827, 2.981, 10.71], [10.304, 3.792, 9.732], [0.819, 9.331, 6.588], [6.804, 1.503, 11.798], [2.749, 7.837, 8.104], [1.814, 3.294, 6.023], [8.396, 7.824, 8.98], [0.749, 3.226, 12.123], [2.832, 10.132, 10.846], [7.587, 6.659, 12.961], [6.51, 5.913, 11.95], [6.019, 4.172, 6.411], [0.948, 5.666, 8.362], [8.011, 1.398, 12.848], [5.28, 0.35, 10.263], [9.992, 1.498, 7.51], [0.941, 9.779, 13.162], [1.41, 1.772, 5.612], [3.833, 4.015, 9.926], [2.364, 9.515, 6.138], [7.235, 5.285, 6.266], [5.187, 6.805, 12.218], [2.387, 3.379, 10.204], [0.528, 7.879, 9.576], [9.964, 3.865, 12.878], [9.151, 6.999, 12.681], [4.112, 3.984, 8.329], [5.928, 7.349, 8.276], [10.37, 1.303, 5.929], [6.988, 6.034, 10.379], [3.672, 4.606, 16.987], [1.483, 3.366, 7.621], [8.976, 0.098, 12.719], [4.451, 8.269, 10.194], [9.794, 5.47, 12.573], [3.777, 5.579, 10.469], [8.346, 4.826, 5.15], [1.711, 2.929, 15.767], [3.462, 5.509, 21.04], [10.461, 0.258, 21.037], [5.289, 1.673, 19.306], [6.961, 8.037, 20.849], [1.777, 1.692, 18.959], [5.182, 6.826, 19.157], [3.541, 8.208, 18.702], [6.998, 7.063, 17.117], [8.518, 9.371, 18.454], [3.212, 9.933, 17.766], [10.462, 4.035, 22.425], [1.743, 7.417, 19.075], [8.71, 2.742, 22.797], [8.697, 1.666, 19.128], [1.712, 1.372, 21.319], [3.744, 1.822, 17.138], [5.211, 7.994, 22.805], [3.462, 4.034, 22.422], [1.27, 5.368, 15.0], [5.213, 1.371, 21.319], [4.158, 7.456, 16.872], [4.449, 8.982, 14.042], [6.761, 1.636, 17.202], [3.46, 2.783, 20.836], [5.085, 0.422, 17.821], [5.262, 4.142, 18.92], [1.715, 5.182, 22.856], [3.462, 0.256, 21.034], [8.712, 6.627, 21.336], [1.711, 2.741, 22.79], [7.068, 4.46, 17.085], [5.393, 7.962, 15.434], [8.712, 10.438, 22.853], [10.462, 5.511, 21.044], [6.96, 8.21, 18.798], [10.461, 9.291, 22.432], [1.845, 0.88, 16.87], [5.477, 5.912, 15.236], [5.212, 2.74, 22.791], [10.454, 2.787, 20.838], [8.718, 5.717, 17.631], [5.212, 5.181, 22.855], [10.436, 8.28, 18.575], [10.453, 8.038, 20.85], [8.709, 7.995, 22.811], [5.975, 9.696, 16.318], [6.96, 2.785, 20.837], [9.59, 8.048, 13.826], [8.711, 1.374, 21.322], [7.02, 2.991, 18.743], [5.214, 6.623, 21.333], [6.963, 4.034, 22.424], [8.624, 6.914, 19.265], [5.347, 9.375, 19.072], [0.543, 9.869, 17.586], [2.823, 9.593, 12.765], [3.462, 9.29, 22.428], [6.964, 5.51, 21.041], [1.713, 10.437, 22.85], [0.021, 3.088, 18.732], [5.211, 10.436, 22.851], [1.709, 7.995, 22.803], [8.714, 5.183, 22.857], [5.308, 5.58, 17.461], [3.341, 3.267, 18.651], [6.962, 9.289, 22.431], [10.03, 7.093, 17.116], [1.712, 6.624, 21.333], [6.963, 0.256, 21.037], [3.459, 8.034, 20.848], [8.748, 4.222, 19.027], [9.697, 10.261, 15.189], [1.643, 4.232, 18.911], [7.138, 3.922, 14.635], [8.732, 2.872, 12.506], [4.825, 0.9, 14.749], [8.83, 0.472, 16.99], [4.984, 2.942, 14.727], [10.43, 1.819, 17.092], [3.387, 4.694, 14.554], [10.119, 4.348, 16.929], [7.35, 1.481, 14.328]]}, "structure_after_r2SCAN": {"cell_angstrom": [10.5, 10.5, 28.0], "elements": "O Si Si Si O O O Si O O O Si Si O Si O Si Si Si O Si O O Si O O O Si Si O O O O O Si O O Si O O Si O O O O Si O O Si O O O O Si O Si O O O Si Si O O Si O O O O O O O O O O O O O O O Hf O O O Hf O O O Hf O O Hf O Hf O O O O Hf O O O Hf O O Hf O O Hf Hf Hf O O O Hf O Hf O O O O O Hf Hf Hf Hf O O O Hf Hf O O Hf O O O Hf Hf Hf O Hf O O O O O Ac O Ce Ce O O Ac O O", "tags": "00111100000110111001000110100110001110100111110011010100111110001101111012212111111212121221211121122221122121122121221212122111122212221121222111111111111", "positions_angstrom": [[3.377, 3.662, 5.82], [4.443, 4.417, 6.804], [7.274, 6.711, 8.91], [5.299, 1.665, 11.33], [9.333, 8.108, 11.389], [10.172, 3.972, 14.557], [4.053, 10.207, 8.269], [3.452, 9.07, 7.266], [10.32, 10.194, 5.634], [0.429, 7.787, 6.917], [9.6, 4.135, 7.132], [4.024, 7.153, 11.168], [4.161, 9.924, 9.872], [0.727, 4.237, 5.176], [0.773, 4.717, 15.602], [4.236, 1.191, 12.504], [9.559, 8.514, 9.864], [1.226, 7.245, 8.265], [0.24, 4.218, 8.25], [6.41, 4.638, 12.673], [5.361, 7.169, 6.748], [0.87, 9.965, 8.088], [9.397, 2.346, 5.143], [10.003, 9.968, 13.846], [0.641, 1.44, 9.956], [4.699, 8.564, 6.362], [2.953, 1.126, 15.335], [9.644, 3.925, 5.545], [10.428, 0.563, 8.764], [2.869, 7.768, 12.14], [9.381, 10.112, 9.572], [4.219, 6.012, 6.681], [7.773, 5.666, 7.776], [6.551, 6.678, 5.756], [0.928, 2.925, 10.542], [4.91, 3.12, 10.693], [10.306, 3.8, 9.728], [0.819, 9.331, 6.588], [6.806, 1.642, 11.92], [2.749, 7.837, 8.104], [1.814, 3.294, 6.023], [8.42, 7.827, 8.971], [0.754, 3.34, 12.114], [2.864, 10.205, 10.789], [7.667, 6.868, 12.957], [6.601, 6.04, 11.992], [6.019, 4.172, 6.411], [0.948, 5.666, 8.362], [8.041, 1.716, 12.964], [5.335, 0.464, 10.253], [9.992, 1.498, 7.51], [1.042, 10.03, 13.299], [1.41, 1.772, 5.612], [3.844, 4.09, 9.925], [2.364, 9.515, 6.138], [7.235, 5.285, 6.266], [5.231, 6.891, 12.215], [2.413, 3.417, 10.225], [0.527, 7.891, 9.569], [10.075, 4.099, 12.927], [9.23, 7.234, 12.724], [4.112, 3.984, 8.329], [5.928, 7.349, 8.276], [10.37, 1.303, 5.929], [7.022, 6.096, 10.398], [4.01, 5.527, 17.175], [1.483, 3.366, 7.621], [9.032, 0.417, 12.864], [4.527, 8.36, 10.197], [9.897, 5.708, 12.606], [3.789, 5.671, 10.441], [8.346, 4.826, 5.15], [2.032, 3.751, 15.934], [3.888, 6.502, 21.179], [10.887, 1.25, 21.176], [5.776, 2.56, 19.42], [7.387, 9.029, 20.989], [2.122, 2.642, 19.165], [5.61, 7.76, 19.309], [3.958, 9.148, 18.853], [7.359, 7.955, 17.243], [8.896, 10.267, 18.549], [3.572, 10.88, 18.024], [10.888, 5.028, 22.565], [2.159, 8.356, 19.238], [9.136, 3.734, 22.936], [9.103, 2.617, 19.282], [2.138, 2.364, 21.459], [4.079, 2.758, 17.36], [5.637, 8.986, 22.944], [3.888, 5.026, 22.562], [1.355, 5.962, 14.798], [5.639, 2.363, 21.459], [4.47, 8.296, 17.049], [4.41, 9.374, 14.101], [7.218, 2.518, 17.274], [3.886, 3.775, 20.975], [5.478, 1.39, 17.868], [5.648, 5.049, 19.071], [2.141, 6.174, 22.996], [3.888, 1.248, 21.173], [9.138, 7.62, 21.476], [2.137, 3.734, 22.93], [7.421, 5.321, 17.218], [5.6, 8.743, 15.537], [9.138, 11.43, 22.993], [10.888, 6.504, 21.183], [7.371, 9.073, 18.948], [10.887, 10.283, 22.571], [2.201, 1.766, 17.129], [5.8, 6.714, 15.405], [5.638, 3.732, 22.931], [10.88, 3.779, 20.978], [9.095, 6.601, 17.69], [5.638, 6.173, 22.994], [10.832, 9.116, 18.708], [10.879, 9.03, 20.99], [9.135, 8.987, 22.951], [5.978, 10.629, 16.197], [7.386, 3.777, 20.976], [9.608, 8.343, 13.856], [9.137, 2.367, 21.461], [7.427, 3.88, 18.864], [5.64, 7.615, 21.472], [7.389, 5.026, 22.564], [9.066, 7.825, 19.373], [5.819, 10.308, 19.049], [0.874, 10.735, 17.703], [2.873, 9.726, 12.709], [3.888, 10.282, 22.568], [7.39, 6.502, 21.181], [2.139, 11.429, 22.99], [0.365, 4.003, 18.852], [5.637, 11.429, 22.991], [2.135, 8.987, 22.943], [9.14, 6.175, 22.997], [5.686, 6.461, 17.615], [3.69, 4.224, 18.8], [7.388, 10.281, 22.57], [10.487, 7.918, 17.246], [2.138, 7.616, 21.473], [7.389, 1.249, 21.176], [3.885, 9.027, 20.988], [9.15, 5.182, 19.138], [9.757, 10.569, 15.315], [1.961, 5.173, 18.982], [7.323, 4.362, 14.859], [8.776, 3.167, 12.63], [4.832, 1.529, 14.645], [9.244, 1.252, 17.049], [5.058, 3.558, 14.832], [10.769, 2.65, 17.236], [3.638, 5.537, 14.748], [10.341, 5.138, 16.886], [7.387, 1.911, 14.428]]}, "run_times": ["melt and quench of 2 cells with the learned potential PET-MAD, 64 runs (155 atoms): 1,849 to 4,348 s each on 4 vCPUs (AMD EPYC, Intel Xeon).", "r²SCAN relaxation, 128 runs (155 atoms): 403 to 8,822 s each on 16 vCPUs (AMD EPYC, Intel Xeon).", "HSE06 single point, 4 runs (155 atoms): 722 to 1,228 s each on 16 vCPUs (AMD EPYC, Intel Xeon)."]}